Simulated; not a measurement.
{"formula": "V6WCo", "space_group": "Pm-3", "property": "Bader charges", "method": {"name": "r²SCAN, with Bader's analysis of the density", "program": "our DFT code", "known_error": "In our tests on over 100 crystals, our DFT code's and VASP's mean charges of an element differed by 0.01 e in the median, and by about 0.3 e at most, in perchlorates, where our DFT code's match a calculation with all the electrons."}, "notes": ["A Bader charge is not an oxidation state: in a salt it's usually smaller, and in an alloy it also counts how the atoms share the space.", "Our own script averages the atoms' charges, and gives any maximum of the density on a bond between two like atoms of a non-metal or metalloid to those atoms.", "Electrons between the atoms, as in an electride, count as an atom's unless the density has a maximum there.", "The values leave out spin–orbit coupling.", "The remaining notes are on the crystal's structure and ground state.", "r²SCAN puts the magnetic metals Cr, Fe and Co too low in energy beside many of their compounds, so one that has been made can seem unstable, most of all where that element is among its competing phases."], "structure": {"cell": {"a": 4.735}, "sites": [["V", "6f", 0.2557, 0, 0.5], ["W", "1a", 0, 0, 0], ["Co", "1b", 0.5, 0.5, 0.5]], "relaxed_in": "r²SCAN", "starting_structure": "a calculated one from the Alexandria database"}, "values": {"mean_charges_e": {"V": 0.54, "W": -1.75, "Co": -1.49}, "mean_basin_volumes_Å3": {"V": 11.3, "W": 21.6, "Co": 16.7}}, "ground_state": {"method": "r²SCAN", "program": "our DFT code", "energy_above_hull_meV_per_atom": 85, "magnetic_order": "none"}, "run_times": {"this_property": ["Our DFT code, r²SCAN single point with Bader charges (8 atoms, 864 k-points): 42 s on 4 vCPUs (AMD EPYC)."]}}